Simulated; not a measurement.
{"formula": "La3ScAl8", "space_group": "P3m1", "property": "relaxed structure and formation energy", "method": {"name": "r²SCAN", "program": "dft", "known_error": "On alloys and other crystals with few anions or none in our tests, it missed measured formation enthalpies by 0.05 eV per atom and volumes by 1.5% on average. Its competing phases and elements may have used any of our builds. Put on one zero, their energies agreed within 0.13 meV per atom in nine of ten, but about one magnetic run in fifty ended in another state."}, "notes": ["A learned potential took the relaxation's first steps, and DFT finished it. No distortion of lower symmetry was looked for, except any that an order of spins or orbitals brings, so the crystal may be unstable against one.", "The hull is built from a list of measured and predicted phases of these elements, in the same method. Most of those were relaxed by a learned potential and then loosely by DFT, which in a few left the potential's cell as it was.", "In our tests the cohesive energies of 22 transition metals missed by 0.4 eV per atom on average, and a compound carries its elements' errors in proportion.", "The states at the Fermi level are averaged over about 0.1 eV.", "A label such as La1 counts that element's sites, in the structure's order.", "The formation energy is relative to double hcp La, hcp Sc (ferromagnetic in r²SCAN, unlike the real metal; the moments lower that metal by about 40 meV per Sc atom) and fcc Al."], "structure": {"cell": {"a": 5.647, "c": 9.316}, "sites": [["La", "1a", 0, 0, 0], ["La", "1a", 0, 0, 0.3608], ["La", "1b", "1/3", "2/3", 0.4978], ["Sc", "1b", "1/3", "2/3", 0.8638], ["Al", "1c", "2/3", "1/3", 0.4378], ["Al", "1c", "2/3", "1/3", 0.9304], ["Al", "3d", 0.4959, 0.5041, 0.1746], ["Al", "3d", 0.8364, 0.1636, 0.6901]], "relaxed_in": "r²SCAN", "before_relaxation": {"source": "a calculated one from the Alexandria database", "space_group": "P3m1", "cell": {"a": 5.663, "c": 9.308}, "sites": [["La", "1a", 0, 0, 0], ["La", "1a", 0, 0, 0.3638], ["La", "1b", "1/3", "2/3", 0.5018], ["Sc", "1b", "1/3", "2/3", 0.8651], ["Al", "1c", "2/3", "1/3", 0.4397], ["Al", "1c", "2/3", "1/3", 0.9322], ["Al", "3d", 0.495, 0.505, 0.1774], ["Al", "3d", 0.8372, 0.1628, 0.6913]]}}, "values": {"formation_energy_eV_per_atom": -0.487, "energy_above_hull_meV_per_atom": 52, "cohesive_energy_eV_per_atom": 4.2, "band_gap_eV": 0.0, "states_at_fermi_level_per_eV_per_atom": 0.64, "unenhanced_sommerfeld_coefficient_mJ_per_K2_per_mol_of_atoms": 1.51, "density_g_per_cm3": 4.37, "volume_Å3_per_atom": 21.44, "magnetic_order": "none", "dimensions_of_bonding": 3, "is_polar": true, "nearest_neighbours_Å": {"Al–Al": 2.75, "Sc–Al": 3.25, "La–Al": 3.26}, "neighbours": {"La1": "12 Al (6 at 3.26, 3 at 3.30 and 3 at 3.32 Å), 1 La at 3.36 Å and 3 Sc at 3.50 Å", "La2": "12 Al (6 at 3.31, 3 at 3.34 and 3 at 3.46 Å) and 4 La (1 at 3.36 and 3 at 3.50 Å)", "La3": "12 Al (3 at 3.31, 6 at 3.34 and 3 at 3.40 Å), 1 Sc at 3.41 Å and 3 La at 3.50 Å", "Sc": "12 Al (6 at 3.25, 3 at 3.30 and 3 at 3.32 Å) and 4 La (1 at 3.41 and 3 at 3.50 Å)", "Al1": "6 Al (3 at 2.88 and 3 at 2.97 Å) and 6 La (3 at 3.31 and 3 at 3.34 Å) [icosahedron]", "Al2": "6 Al (3 at 2.79 and 3 at 2.82 Å), 3 Sc at 3.32 Å and 3 La at 3.32 Å [icosahedron]", "Al3": "6 Al at 2.75 to 2.97 Å, 5 La (2 at 3.26, 2 at 3.31 and 1 at 3.40 Å) and 1 Sc at 3.30 Å [icosahedron]", "Al4": "6 Al (2 at 2.77, 1 at 2.79 and 3 at 2.88 Å), 2 Sc at 3.25 Å and 4 La (1 at 3.30, 2 at 3.34 and 1 at 3.46 Å) [icosahedron]"}, "lowest_mixture_of_other_formulas": [{"formula": "LaAl2", "space_group": "Fd-3m", "share_of_atoms": 0.75, "formation_energy_eV_per_atom": -0.541, "structure_is_from": "the Materials Project"}, {"formula": "ScAl2", "space_group": "Fd-3m", "share_of_atoms": 0.25, "formation_energy_eV_per_atom": -0.53, "structure_is_from": "the Materials Project"}], "energy_above_that_mixture_meV_per_atom": 52}, "notes_on_the_results": {"notes": ["Another structure of this formula, one from the Materials Project in space group R3m, lies 14 meV per atom below the crystal. That structure has a formation energy of −0.501 eV per atom and 21.4 Å³ per atom, and is listed with 12 atoms in its primitive cell. On its own mesh of k-points, that structure's gap is zero in r²SCAN.", "No lower state came from starting with parallel or opposed spins."]}, "run_times": {"relaxation_and_ground_state": ["The learned potential PET-MAD, first guess at the structure, which DFT may not use (12 atoms): 17 s on 4 vCPUs (Intel Xeon).", "r²SCAN single point, 7 runs (12 atoms): from 13 s (192 k-points, light settings) to 46 s (450 k-points) on 4 vCPUs, summing to 3.7 min.", "r²SCAN single point, 3 runs (24 atoms, spin-polarised, light settings): from 20 s (98 k-points) to 48 s (96 k-points) on 16 vCPUs (Intel Xeon), summing to 95 s.", "r²SCAN relaxation, 2 runs (12 atoms): 11 s (196 k-points, 5 steps) and 15 s (450 k-points, 4 steps) on 16 vCPUs (Intel Xeon).", "r²SCAN single point with band energies (12 atoms, 240 k-points, bands at 117 k-points): 22 s on 16 vCPUs (Intel Xeon).", "Together these used 54 vCPU-minutes."]}}